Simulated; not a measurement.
{"formula": "WC", "space_group": "P-6m2", "property": "relaxed structure and ground state", "method": {"name": "optB88-vdW", "program": "VASP 6.6.1", "in_general": "The crystal is relaxed with density functional theory in VASP, a plane-wave PAW code, using optB88-vdW, a nonlocal van der Waals functional, with spin. DFT starts from a learned potential's guess (PET-MAD or PET-OMat) where that lies near the starting structure, and from the starting structure too where the guess goes far. A few collinear magnetic orders are tried wherever a moment survives, and the relaxation keeps the starting symmetry unless such an order lowers it. All this is at 0 K, for perfectly ordered crystals, without zero-point energy, spin–orbit coupling or a Hubbard U. VASP gives the energies, forces and stresses, and our own optimiser moves the atoms and the cell, with the stress corrected for the finite cutoff."}, "structure": {"cell": {"a": 2.925, "c": 2.851}, "sites": [["W", "1a", 0, 0, 0], ["C", "1d", "1/3", "2/3", 0.5]], "relaxed_in": "optB88-vdW", "starting_structure": "a measured one from the Crystallography Open Database", "before_relaxation": {"space_group": "P-6m2", "cell": {"a": 2.906, "c": 2.838}, "sites": [["W", "1a", 0, 0, 0], ["C", "1d", "1/3", "2/3", 0.5]]}}, "values": {"volume_Å3_per_atom": 10.56, "density_g_per_cm3": 15.39, "formation_energy_eV_per_atom": -0.189, "band_gap_eV": 0.0, "magnetic_order": "none"}, "measured": ["Measured at 300 K: a = 2.906 Å and c = 2.838 Å (Litasov et al., Journal of Applied Physics, 2010; COD 1501516). The relaxed volume is 1.8% larger."], "notes_on_the_results": {"notes": ["Relaxed WC: space group P-6m2, 2 atoms in the primitive cell, 10.56 Å³ per atom, 15.39 g/cm³", "Neighbours: W has 6 C at 2.21 Å and 8 W (2 at 2.85 and 6 at 2.93 Å) [WC₆ trigonal prism]. C has 6 W at 2.21 Å.", "Formation energy: −0.189 eV per atom, from bcc W (space group Im-3m) and graphite (space group P6_3/mmc).", "Magnetism: no moments. No lower state came from starting with parallel spins.", "Band gap (optB88-vdW): none, so it is a metal. Its electrons could fill whole bands, but these overlap the next by at least 1.22 eV. The density of states at the Fermi level, averaged over about 0.1 eV, is 0.15 per eV per atom."]}, "run_times": {"this_calculation": ["VASP, optB88-vdW single point, 3 runs (2 atoms, light settings): from 12 s (13×13×13 k-mesh) to 20 s (13×13×13 k-mesh, spin-polarised) on 16 vCPUs (AMD EPYC), summing to 49 s.", "The learned potential PET-OMat, finite-difference Hessian to precondition DFT's relaxation, 2 runs (2 atoms): 10 to 11 s each on 4 vCPUs.", "VASP, optB88-vdW relaxation, 2 runs (2 atoms): 36 s (14×14×14 k-mesh, 4 steps) and 79 s (6,156 k-points, 3 steps) on 16 vCPUs (AMD EPYC).", "VASP, optB88-vdW single point with band energies (2 atoms, 2,366 k-points, bands at 370 k-points): 35 s on 16 vCPUs (AMD EPYC).", "Together these used 54 vCPU-minutes."]}}